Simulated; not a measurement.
{"formula": "MnIrSi", "space_group": "P-62m", "property": "electric field gradients and quadrupole couplings", "method": {"name": "r²SCAN", "program": "dft", "known_error": "These runs use the DFT code's usual PAW data, as the ground state did."}, "notes": ["The gradients are for atoms at rest. Vzz is the tensor's principal value of largest size. A coupling is the size of eQVzz/h, for the isotope's tabulated quadrupole moment Q (Stone, IAEA, INDC(NDS)-0833, 2021). A site's number counts its element's sites in the structure's order.", "Spin–orbit coupling is left out, which can move the gradients at and beside Ir. In our tests it moved some heavy elements' by next to nothing, and Bi's in Bi₂Se₃ by over half.", "The gradients are those of the magnetic state, whose order, uneven filling of the orbitals or slight distortion can give a site a gradient or an asymmetry that the structure's symmetry forbids. Where it makes a site's atoms differ, the largest is given. An NQR line leaves out the hyperfine field of that order, which would split it.", "The remaining notes are on the crystal's structure and ground state.", "r²SCAN can give a metal moments that are too large, or that the real one lacks, and can choose the wrong order.", "r²SCAN's large moments on Mn made several metals' volumes over 5% too large in our tests."], "caution": "Some of these results are doubtful; see the notes after them.", "values": {"sites": {"Mn": {"Vzz_1e21_V_per_m2": -2.28, "asymmetry": 0.49, "isotope": "55Mn", "quadrupole_coupling_size_MHz": 18.2, "highest_NQR_line_MHz": 5.24}, "Ir": {"Vzz_1e21_V_per_m2": 9.21, "asymmetry": 0.62, "Vzz_axis": "along c", "isotope": "191Ir", "quadrupole_coupling_size_MHz": 182, "highest_NQR_line_MHz": 96.5}, "Si1": {"Vzz_1e21_V_per_m2": -2.33, "asymmetry": 0.0}, "Si2": {"Vzz_1e21_V_per_m2": 3.32, "asymmetry": 0.0}}}, "structure": {"cell": {"a": 6.344, "c": 3.624}, "sites": [["Mn", "3f", 0.4094, 0, 0], ["Ir", "3g", 0.741, 0, 0.5], ["Si", "1a", 0, 0, 0], ["Si", "2d", "1/3", "2/3", 0.5]], "relaxed_in": "r²SCAN", "starting_structure": "a calculated one from the Open Quantum Materials Database"}, "ground_state": {"method": "r²SCAN", "program": "dft", "energy_above_hull_meV_per_atom": 36, "magnetic_order": "ferromagnetic"}, "notes_on_the_results": {"notes": ["By Löwdin's projections in the DFT code, Ir's d orbitals hold 8.19 electrons, and dxy + dx²−y² − (dxz + dyz)/2 − dz² is −0.15, with z along the axis of Vzz. These counts move charge from anions to cations, so they compare only between sites with like neighbours, and to about 0.03 electron. A positive imbalance makes Vzz more positive, but uneven p orbitals, which aren't counted, often outweigh it.", "The gradient at Ir is less sure than the known error says.", "At Mn, Si1 and Si2, a coarser mesh of k-points may change the gradient by up to a quarter, or by 0.04 × 10²¹ V/m² where it is small.", "The remaining notes are on the crystal's structure and ground state.", "The crystal lies 36 meV per atom above another structure of this formula, one from the Materials Project in space group Pnma."]}, "run_times": {"this_property": ["r²SCAN single point with electric field gradients (9 atoms, 3,887 k-points, spin-polarised): 2.3 min on 4 vCPUs (Intel Xeon).", "r²SCAN single point with electric field gradients on a coarser k-mesh as a check (9 atoms, 1,800 k-points, spin-polarised): 4.5 min on 4 vCPUs (Intel Xeon).", "r²SCAN single point (9 atoms, 896 k-points, spin-polarised): 99 s on 4 vCPUs (AMD EPYC).", "Together these used 34 vCPU-minutes."]}}